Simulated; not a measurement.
{"formula": "Mg4SnN4", "space_group": "P-1", "property": "spin–orbit splittings at the band edges", "method": {"name": "r²SCAN with spin–orbit coupling", "program": "dft", "known_error": "In our tests on 11 semiconductors with no atom heavier than tellurium, r²SCAN's split-off energies were typically 5% under the measured ones (in Carrier and Wei, arXiv:cond-mat/0403409), while its gaps are usually too narrow, and its spin splittings have had only one test against measurement (Sakano et al., arXiv:1205.3005)."}, "notes": ["The bands, and so the gap, were made self-consistent with spin–orbit coupling, with no atom moved.", "The crystal has an inversion, which with time reversal keeps every level twofold, so no band's spins are split.", "The remaining notes are on the crystal's structure and ground state.", "The gap in r²SCAN is typically 20 to 30% too narrow, by our tests."], "values": {"r²SCAN_gap_without_the_coupling_eV": 1.17, "r²SCAN_gap_with_the_coupling_eV": 1.17, "valence_top_at": "Γ", "conduction_bottom_at": "Γ", "valence_spin_splitting_meV": 0, "valence_spin_splitting_coefficient_α_eV_Å": 0, "conduction_spin_splitting_meV": 0, "conduction_spin_splitting_coefficient_α_eV_Å": 0}, "structure": {"cell": {"a": 5.537, "b": 5.578, "c": 8.358, "alpha": 70.9, "beta": 83.19, "gamma": 68.42}, "sites": [["Mg", "2i", 0.2235, 0.3318, 0.2826], ["Mg", "2i", 0.2361, 0.5594, 0.9271], ["Mg", "2i", 0.2396, 0.989, 0.0808], ["Mg", "2i", 0.2525, 0.7436, 0.5012], ["Sn", "2i", 0.229, 0.1166, 0.7173], ["N", "2i", 0.0024, 0.0922, 0.3038], ["N", "2i", 0.0074, 0.3116, 0.8849], ["N", "2i", 0.3457, 0.3399, 0.5016], ["N", "2i", 0.4973, 0.8, 0.8975]], "relaxed_in": "r²SCAN", "starting_structure": "a calculated one from the Alexandria database"}, "ground_state": {"method": "r²SCAN", "program": "dft", "energy_above_hull_meV_per_atom": 61, "magnetic_order": "none"}, "notes_on_the_results": {"notes": ["Without the coupling, neither edge is a threefold level that lies clear of the other bands, so no split-off energy is given."]}, "run_times": {"this_property": ["r²SCAN+SOC single point with band energies (18 atoms, 48 k-points, with a search for the band edges over many further k-points): 14 s on 16 vCPUs (AMD EPYC)."]}}